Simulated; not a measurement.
{"material": "amorphous Sb₄₁Te₃₂Se₂₇", "family": "selector and phase-change alloys", "design": {"base": "Sb", "second": "Te", "second_percent": 32, "third": "Se", "third_percent": 27, "fourth": null, "fourth_percent": 0}, "nominal_atomic_percent": {"Sb": 41.0, "Se": 27.0, "Te": 32.0}, "method": "One cell of this glass, which learned potentials quenched from the melt and DFT then relaxed. One cell's values scatter about the glass's. The melts were cooled under a load, which was chosen to bring six trial glasses near their measured densities. So fast a quench leaves more disorder than a real glass has, and the composition may really crystallise or unmix. VASP then calculated the cells in r²SCAN+rVV10 at one k-point, without spin. A cell counts as relaxed if no force is over 0.15 eV/Å. A learned potential proposes how the ions follow a strain or a field, and directions in which it slides are pinned. That can leave one cell's modulus a fifth too high. The moduli are Voigt's averages, an upper bound. Neighbours are counted within 0.4 Å of the sum of their covalent radii but not across four-membered rings, and their means are over the atoms. The mean bond length averages each kind of bond's median. The formation energy is from the elements' crystals and molecules, whose runs had their own cutoff and k-meshes, with no correction. The electrons' responses are plain r²SCAN's. The spectrum is of independent electrons on a finer mesh, with the empty bands raised by HSE06's shift. Tauc's line is fitted where α is 100,000 to 400,000 per cm. The index is at 1550 nm, from that spectrum alone. The index leaves out the defects' absorption, below the Tauc gap or under 0.25 eV in r²SCAN. A nearly gapless cell's index can be a fifth from the others'.", "check_against_measurements": {"summary": "Against measurements on chalcogenide films and glasses, this method's mean error, and its root-mean-square error in a change, were: density 3% low and 4% (32 cases, and 1 with no value); Young's modulus 14% low and 20% (32 cases); index 7% high and 11% (18 cases); dielectric constant κ 4% high and 24% (8 cases, and 2 with no value); Tauc gap 22% low and 29% (27 cases). Over amorphous materials of all sorts, they were 1% high and 2% for 50 bond lengths, and 1% high and 13% for 53 coordination numbers. Between like materials the Tauc gap did no better than predicting no change. There were too few cases to judge dielectric constant κ. No formation energy or thermal conductivity was compared.", "properties": {"density": {"bar": "met", "least_change_taken_as_resolved": "10%"}, "Young's modulus": {"bar": "missed, with an error in a change of 20%, against a bar of 13% and 44% for predicting no change", "least_change_taken_as_resolved": "22%"}, "refractive index": {"bar": "missed, with an error in a change of 11%, against a bar of 3.5% and 22% for predicting no change", "least_change_taken_as_resolved": "13%"}, "mean bond length": {"bar": "missed, with an error in a change of 2.7% among films, against a bar of 2% and 22% for predicting no change", "least_change_taken_as_resolved": "4%"}, "mean coordination number": {"bar": "missed, with an error in a change of 13% (15% among films), against a bar of 10% and 69% for predicting no change", "least_change_taken_as_resolved": "17%"}}, "failed": {"Tauc gap, between like materials": "an error in a change of 29%, against a bar of 9% and 24% for predicting no change"}}, "atoms_in_the_cell": {"Sb": 40, "Se": 26, "Te": 31}, "density_g_per_cm3": 5.659, "youngs_modulus_gpa": 21.672, "mean_coordination": 2.619, "mean_bond_length_angstrom": 2.785, "formation_energy_ev_per_atom": -0.102, "refractive_index": 4.188, "tauc_gap_ev": 0.972, "bulk_modulus_gpa": 17.664, "shear_modulus_gpa": 8.364, "hse06_gap_between_levels_at_gamma_ev": 1.138, "failures": ["It gave no response to a field. The electrons didn't reach self-consistency."], "structure_from_the_learned_potential": {"cubic_cell_side_angstrom": 14.577, "positions_angstrom": {"Sb": [[6.657, 13.766, 7.749], [8.0, 10.038, 3.551], [6.719, 8.185, 11.773], [9.008, 3.054, 14.556], [6.824, 13.633, 2.238], [13.378, 2.634, 10.602], [10.219, 13.488, 4.469], [3.21, 7.0, 13.781], [3.07, 8.985, 2.749], [13.014, 10.584, 3.872], [5.27, 2.544, 1.742], [13.556, 14.037, 12.107], [6.188, 6.259, 3.023], [12.238, 2.298, 5.629], [9.587, 6.817, 5.02], [13.754, 10.255, 10.313], [2.698, 8.81, 10.168], [13.772, 13.162, 6.189], [1.819, 13.363, 0.386], [10.007, 12.554, 14.56], [4.693, 10.552, 14.087], [3.414, 1.723, 11.237], [3.512, 13.917, 4.608], [14.003, 1.833, 0.989], [3.857, 3.645, 5.607], [10.768, 14.215, 8.384], [10.83, 7.794, 11.475], [5.822, 3.75, 12.342], [2.57, 12.481, 10.661], [1.179, 2.522, 5.287], [7.515, 12.478, 11.596], [6.135, 5.389, 8.373], [13.641, 6.159, 3.088], [11.624, 9.043, 0.397], [13.784, 5.511, 13.678], [9.826, 4.503, 9.774], [12.964, 6.255, 8.128], [6.014, 10.018, 8.092], [0.897, 8.429, 6.475], [2.268, 5.121, 9.216]], "Se": [[3.872, 11.337, 1.877], [4.565, 12.232, 7.558], [12.957, 8.693, 12.75], [5.289, 7.844, 0.485], [10.578, 11.079, 2.904], [5.449, 10.281, 10.675], [10.813, 4.932, 7.327], [0.622, 7.295, 10.143], [4.306, 4.132, 14.407], [7.617, 3.378, 9.003], [1.186, 1.083, 13.757], [9.502, 14.018, 12.456], [1.659, 0.224, 10.017], [13.269, 0.338, 8.044], [12.759, 5.231, 10.59], [7.446, 12.694, 4.642], [11.274, 12.108, 6.665], [2.346, 9.491, 13.384], [3.889, 4.436, 3.089], [8.647, 9.11, 5.928], [12.87, 0.156, 4.117], [0.614, 12.001, 12.407], [7.399, 11.646, 0.686], [10.717, 2.058, 10.201], [4.187, 6.73, 11.269], [1.796, 0.207, 6.381]], "Te": [[1.578, 3.905, 11.677], [7.95, 7.52, 9.261], [4.131, 13.422, 13.337], [4.134, 2.805, 8.718], [11.434, 6.181, 0.544], [9.435, 0.209, 1.723], [0.812, 4.583, 1.265], [0.938, 11.346, 8.341], [1.697, 10.523, 4.752], [11.655, 4.007, 3.412], [5.47, 1.329, 5.141], [11.758, 12.212, 10.784], [11.543, 8.853, 8.912], [6.857, 1.445, 13.674], [1.499, 6.291, 4.702], [8.82, 7.484, 2.309], [9.104, 9.779, 12.568], [14.176, 9.505, 1.539], [8.455, 11.789, 8.964], [12.415, 2.985, 13.414], [7.182, 5.088, 5.598], [9.583, 1.359, 6.167], [7.867, 3.581, 2.513], [6.248, 0.177, 10.358], [2.387, 0.804, 2.448], [8.129, 5.301, 12.991], [12.822, 13.637, 0.251], [3.728, 8.064, 7.623], [5.295, 8.673, 4.456], [12.525, 8.174, 5.289], [0.206, 3.665, 7.819]]}}, "structure_relaxed_by_dft": {"cubic_cell_side_angstrom": 14.724, "positions_angstrom": {"Sb": [[6.591, 13.813, 7.953], [8.072, 10.352, 3.612], [6.841, 8.206, 11.931], [8.962, 2.655, 14.551], [7.045, 14.185, 2.229], [13.544, 2.844, 10.62], [10.312, 13.699, 4.595], [3.114, 6.866, 13.874], [3.097, 8.903, 2.907], [13.105, 10.789, 3.881], [5.191, 2.969, 1.148], [13.719, 14.175, 12.19], [6.288, 6.342, 3.279], [13.012, 2.253, 5.546], [9.596, 7.076, 5.015], [13.782, 10.448, 10.379], [2.692, 8.937, 10.372], [13.928, 13.193, 6.192], [1.88, 13.399, 0.506], [10.053, 12.816, 0.045], [4.622, 10.319, 14.279], [3.331, 1.779, 11.382], [3.912, 13.838, 4.812], [14.201, 1.927, 1.041], [3.495, 3.581, 5.391], [10.953, 14.481, 8.324], [10.853, 7.958, 11.634], [6.42, 3.654, 11.642], [2.591, 12.638, 10.893], [1.174, 2.099, 4.335], [7.622, 12.594, 11.744], [5.953, 5.138, 9.184], [13.891, 6.262, 3.251], [11.762, 9.218, 0.418], [13.879, 5.666, 13.991], [9.907, 4.484, 9.759], [13.013, 6.241, 8.293], [6.084, 9.933, 8.264], [0.798, 8.708, 6.63], [2.042, 5.264, 9.492]], "Se": [[3.884, 11.196, 1.909], [4.624, 12.108, 7.726], [13.026, 8.845, 12.874], [5.097, 7.776, 0.549], [10.675, 11.219, 2.882], [5.537, 10.267, 10.87], [10.913, 5.009, 7.34], [0.558, 7.41, 10.311], [4.677, 4.401, 13.737], [7.745, 3.223, 8.9], [1.397, 1.106, 14.172], [9.508, 14.254, 12.611], [1.69, 0.211, 10.091], [13.529, 0.306, 8.017], [12.686, 5.359, 10.835], [7.587, 12.943, 4.693], [11.404, 12.244, 6.734], [2.265, 9.479, 13.583], [3.977, 4.872, 3.166], [8.689, 9.387, 5.98], [13.039, 0.052, 4.051], [0.556, 12.109, 12.534], [7.474, 12.073, 0.775], [10.92, 2.087, 10.182], [4.08, 6.885, 11.368], [1.756, 0.212, 6.015]], "Te": [[1.471, 3.936, 11.924], [8.001, 7.471, 9.46], [4.043, 13.336, 13.415], [4.031, 2.803, 8.831], [11.568, 6.386, 0.774], [9.824, 0.311, 1.856], [0.906, 4.725, 1.359], [0.801, 11.534, 8.398], [1.754, 10.645, 4.784], [12.036, 4.093, 3.555], [5.452, 1.463, 5.226], [11.834, 12.405, 10.955], [11.503, 9.043, 9.093], [6.643, 1.12, 14.11], [1.191, 6.141, 5.298], [8.874, 7.717, 2.332], [9.127, 9.882, 12.827], [14.31, 9.73, 1.553], [8.538, 11.967, 9.074], [12.578, 3.13, 13.759], [7.404, 5.353, 5.68], [9.93, 1.423, 6.18], [7.789, 3.614, 2.244], [6.028, 14.687, 10.559], [3.456, 0.254, 2.294], [8.557, 5.026, 12.818], [12.938, 13.977, 0.193], [3.72, 8.152, 7.817], [5.352, 8.769, 4.614], [12.713, 8.461, 5.409], [14.699, 3.798, 8.065]]}}, "run_times": ["melt and quench on a learned NEP in LAMMPS, and an anneal on PET-MAD-S 1.6, 6 runs (97 to 103 atoms): 929 to 1,324 s each on 4 vCPUs (AMD EPYC).", "r²SCAN+rVV10 relaxation in VASP, 5 runs (97 to 103 atoms): 851 to 2,120 s each on 16 vCPUs (AMD EPYC, Intel Xeon).", "r²SCAN response to a field in VASP, with no result: 8,933 s on 16 vCPUs (AMD EPYC).", "r²SCAN+rVV10 elastic constants in VASP, 5 runs (97 to 103 atoms): 1,105 to 1,609 s each on 16 vCPUs (AMD EPYC).", "HSE06 levels in VASP, 4 runs (97 to 103 atoms): 206 to 473 s each on 16 vCPUs (AMD EPYC).", "r²SCAN optical spectrum in VASP, 4 runs (97 to 103 atoms): 622 to 1,466 s each on 16 vCPUs (AMD EPYC).", "r²SCAN response to a field in VASP, 3 runs (97 to 103 atoms): 1,177 to 12,314 s each on 16 vCPUs (AMD EPYC, Intel Xeon).", "r²SCAN+rVV10 force constants in VASP (97 atoms): 454 s on 16 vCPUs (Intel Xeon)."]}